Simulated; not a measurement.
{"material": "amorphous Hf₀.₉Si₀.₁O₂ on Ga₂AsP", "family": "amorphous insulators on silicon, germanium and other cubic channels", "design": {"channel": "Ga2AsP", "host": "Hf", "guest": "Si", "share": 0.1, "nitrogen": 0}, "what": "band alignment of amorphous Hf₀.₉Si₀.₁O₂ and Ga₂AsP(001), as the mean of 10 stacks", "method": "A stack is periodic, with two abrupt interfaces on Ga₂AsP(001), and has no native oxide, interlayer, hydrogen or fixed charge. Both of the channel's faces end in Ga. The insulator has just enough extra anions to take the electrons of the faces' cut bonds. The channel is an unstrained, ordered cell of eight atoms, and not a random alloy. The insulator was melted and quenched between the faces by the learned potential PET-MAD, with every mass set to 25 u, under restraints that keep the channel whole, its back bonds free of anions, the anions apart and the film unpolarised. Then r²SCAN relaxed it for up to about eight steps at one k-point, with the channel's inner planes held, and lined up the two sides by the potentials at their atoms. The insulator's edges are medians over 6 cells of the glass alone, which PET-MAD quenched and r²SCAN relaxed. They are from PBE0 with 1/ε∞ of exact exchange, in one snapshot of PET-MAD's zero-point and 300 K vibrations. The channel's edges are HSE06's at r²SCAN's lattice, with the valence edge raised as spin–orbit coupling raises r²SCAN's. The code is our DFT code, but for the channel's lattice and spin–orbit shift and the glass's ε∞, which are VASP's. The optical permittivity is from r²SCAN in VASP.", "check_against_measurements": {"summary": "This method failed its check, against internal photoemission from one group on 12 channels and photoemission from seven groups on silicon. Between channels, a change in the insulator's conduction edge over the channel's valence edge was 0.68 eV off (root mean square), where 0.5 was allowed and predicting no change gives 0.70. A change of insulator was 0.69 eV off for electrons, against 0.64, and 0.87 for holes, against 0.92. Without silica, both were about twice as far off as predicting no change. Against internal photoemission, the conduction edges of insulators other than silica lay 0.5 eV too low on silicon, on average, and 0.5 eV too high on germanium. Barriers for holes were 0.7 eV too high on average, and Al₂O₃'s and HfO₂'s on silicon 0.9 to 2.3 eV too high. Nine of the alloy channels weren't compared, SiGe among them. The channel's gap, which the barrier for electrons subtracts, is unchecked, as are the density, the permittivity and the bonds.", "properties": {}}, "caveats": ["The potential feels no long-range field, and it sets where the ions near the interface end up, and so the interface's dipole. Melting eight pairs again in r²SCAN moved their mean barriers by up to 0.7 eV, and the standard errors leave that out.", "A stack has a gap if r²SCAN gives it over 0.3 eV at its one k-point. The others are averaged in, and the mean is unsound if they are the majority.", "By our own rule, a cell is partly crystallised if its cations' strongest Bragg peak is over half a perfect crystal's. Glassy ones have 0.15 to 0.4 of it, and some lie between.", "The hybrid's gaps of these glasses can miss those of real films by about 2 eV either way. Silica's is 9.9 eV against a measured 8.9 (Afanas'ev and Stesmans, 2000)."], "percent_of_stacks_with_a_gap": 100.0, "channel_gap_ev": 1.815, "values": {"electron_barrier_ev": 1.843, "hole_barrier_ev": 2.821, "insulator_gap_ev": 6.479, "density_g_cm3": 8.129, "optical_permittivity": 3.819}, "standard_errors_of_sampling": {"electron_barrier_ev": 0.133, "hole_barrier_ev": 0.105, "insulator_gap_ev": 0.126, "density_g_cm3": 0.129, "optical_permittivity": 0.066}, "standard_deviation_between_stacks_ev": 0.266, "with_the_glass_edges_from": {"r2scan": {"electron_barrier_ev": 1.174, "hole_barrier_ev": 1.776}, "hse06": {"electron_barrier_ev": 1.579, "hole_barrier_ev": 2.473}, "dielectric_dependent_pbe0_at_rest": {"electron_barrier_ev": 1.957, "hole_barrier_ev": 2.949}}, "partly_crystallised_but_counted_with_the_rest": {"stacks": "0 of 10", "cells_of_the_glass": "0 of 6"}, "definitions": "The barrier for holes is the channel's valence edge less the insulator's, and that for electrons is the insulator's conduction edge less the channel's. By our own rule, the glass's valence edge passes over one filled level for every 20 anions, which in oxides usually puts it 0.2 to 0.7 eV under the highest, and with nitrogen can put it further. Its conduction edge passes over up to as many empty levels that are spread over fewer than ten atoms.", "run_times": ["r²SCAN and HSE06 on the channel's crystal in our DFT code (8 atoms): 49 s on 16 vCPUs (AMD EPYC).", "melt, quench and vibrations of the glass with PET-MAD, 6 runs (99 atoms): 1,576 to 2,757 s each on 4 vCPUs (AMD EPYC).", "r²SCAN relaxation of the glass in our DFT code, 6 runs (99 atoms): 158 to 299 s each on 16 vCPUs (AMD EPYC, Intel Xeon).", "levels of the glass in our DFT code, once with HSE06 and twice with dielectric-dependent PBE0, 6 runs (99 atoms): 419 to 753 s each on 16 vCPUs (AMD EPYC, Intel Xeon).", "melt and quench of the insulator on the channel with PET-MAD, 10 runs (220 atoms): 624 to 1,496 s each on 16 vCPUs (AMD EPYC, Intel Xeon).", "r²SCAN relaxation of the stack in our DFT code, 10 runs (220 atoms): 265 to 751 s each on 16 vCPUs (AMD EPYC, Intel Xeon)."]}